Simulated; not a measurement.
{"formula": "ZnSe", "space_group": "F-43m", "property": "spin–orbit splittings at the band edges", "method": {"name": "r²SCAN with spin–orbit coupling", "program": "dft", "known_error": "In our tests on 11 semiconductors with no atom heavier than tellurium, r²SCAN's split-off energies were typically 5% under the measured ones (in Carrier and Wei, arXiv:cond-mat/0403409), while its gaps are usually too narrow, and its spin splittings have had only one test against measurement (Sakano et al., arXiv:1205.3005)."}, "notes": ["The bands, and so the gap, were made self-consistent with spin–orbit coupling, with no atom moved.", "The remaining notes are on the crystal's structure and ground state.", "The gap in r²SCAN is typically 20 to 30% too narrow, by our tests."], "structure": {"cell": {"a": 5.666}, "sites": [["Zn", "4a", 0, 0, 0], ["Se", "4c", 0.25, 0.25, 0.25]], "relaxed_in": "r²SCAN", "starting_structure": "a measured one from the Crystallography Open Database"}, "values": {"r²SCAN_gap_without_the_coupling_eV": 1.86, "r²SCAN_gap_with_the_coupling_eV": 1.74, "valence_top_at": "Γ", "conduction_bottom_at": "Γ", "valence_split_off_energy_eV": 0.37, "valence_spin_splitting_meV": 0, "conduction_spin_splitting_meV": 0, "conduction_spin_splitting_coefficient_α_eV_Å": "under 0.05"}, "measured": ["The measured band gap is 2.82 eV, at 6 K, taken here to be of the form with space group F-43m (quoted by Camargo-Martínez and Baquero, arXiv:1206.3780, 2012).", "A measured gap includes the effects of vibrations and of spin–orbit coupling, which usually narrow it, and an optical one is lower again by the exciton's binding. Where the gap is indirect, a value that isn't said to be direct or indirect may be the lowest direct gap.", "Measured: band gap 2.7 eV (zincblende, 298 K).", "Measured: band gap 2.67 eV (cubic, 300 K)."], "ground_state": {"method": "r²SCAN", "program": "dft", "energy_above_hull_meV_per_atom": 0, "magnetic_order": "none"}, "notes_on_the_results": {"notes": ["Without the coupling, the valence edge at Γ is a threefold level. With it, the edge there is fourfold, counting spins, and a twofold level lies 372 meV lower, which is the split-off energy.", "Without the coupling, the conduction edge isn't a threefold level that lies clear of the other bands, so it gets no split-off energy.", "Spins at the valence edge: the band's two branches lie within 1 meV of each other. At Γ the level is fourfold, or nearly, so no one Rashba coefficient describes it.", "Spins at the conduction edge: the band's two branches lie within 1 meV of each other. Near Γ they have no splitting that is linear in k, or one with a coefficient under 0.05 eV Å."]}, "run_times": {"this_property": ["r²SCAN+SOC single point with band energies (2 atoms, 6×6×6 k-mesh, with a search for the band edges): 6 s on 4 vCPUs (Intel Xeon)."]}}